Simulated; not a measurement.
{"formula": "RbLiThCl6", "space_group": "P-31c", "property": "refractive index and optical absorption", "method": {"name": "r²SCAN+rVV10 by independent particles, moved to HSE06's gap, without excitons, local fields, phonons or spin–orbit coupling", "program": "dft", "known_error": "In our tests on 54 crystals with direct gaps over 1.2 eV, it missed the refractive index measured below the gap by 3% on average, while Abbe numbers were about a quarter too high, and absorption near the edge was often only half the measured."}, "notes": ["The onsets rest on HSE06's gap, which is too narrow in such halides, and leave out excitons, which lower a real edge and so take back part of that error. In our tests on five, that gap lay from 1.5 eV under the measured edge of absorption to 0.3 above it.", "The remaining notes are on the crystal's structure and ground state.", "The gap of a halide in r²SCAN+rVV10 is typically 25 to 35% too narrow, by our tests.", "With spin–orbit coupling a gap in r²SCAN+rVV10 is usually too narrow, so it needn't be nearer the real one than the gap without."], "caution": "Some of these results are doubtful; see the notes after them.", "values": {"refractive_index_at_long_wavelengths": 1.63, "electronic_permittivity": 2.66, "refractive_index_at_589_nm": 1.65, "refractive_index_at_589_nm_by_polarisation": {"across c": 1.66, "along c": 1.64}, "birefringence_at_long_wavelengths": 0.013, "birefringence_at_589_nm": 0.014, "abbe_number": 46, "onset_of_direct_absorption_at_1_per_μm_eV": 6.75, "onset_above_band_gap_eV": 0.04, "onset_of_direct_absorption_at_10_per_μm_eV": 6.9, "direct_absorption_at_589_nm_per_μm": 0, "efficiency_of_an_ideal_solar_cell_0.5_μm_thick_by_direct_absorption_percent": 0.0}, "structure": {"cell": {"a": 6.815, "c": 14.181}, "sites": [["Rb", "2b", 0, 0, 0], ["Li", "2c", "1/3", "2/3", 0.25], ["Th", "2d", "2/3", "1/3", 0.25], ["Cl", "12i", 0.012, 0.3758, 0.1431]], "relaxed_in": "r²SCAN+rVV10", "starting_structure": "a calculated one from the Alexandria database"}, "ground_state": {"method": "r²SCAN+rVV10", "program": "dft", "energy_above_hull_meV_per_atom": 57, "magnetic_order": "none"}, "notes_on_the_results": {"notes": ["Every transition is moved up by 1.37 eV, which makes the least direct gap 6.73 eV, as in HSE06. The band gap in HSE06 is 6.71 eV, and without phonons nothing is absorbed between the two.", "The transition across r²SCAN+rVV10's least direct gap, at M, is forbidden or nearly so: its Kane energy 2|p|²/m is under 0.01 eV. The first transition at that point whose mean Kane energy is 1 eV or more lies 0.35 eV higher.", "The polarisations' onsets lie close together: their spread, from where one reaches 1 per μm to where all do, is 0.04 eV.", "Up to 14 eV, the mean ε₂, smoothed by 0.1 eV, has 5 peaks, of which the lowest in energy and the most prominent are 2.2 at 7.2 eV, 3.9 at 8.1 eV, 2.6 at 8.9 eV and 3.4 at 10.9 eV.", "Spin–orbit coupling, which is left out, narrows the least direct gap by 0.08 eV, and may move the onsets by as much."]}, "run_times": {"this_property": ["HSE06 single point with band energies (18 atoms, 12 k-points, bands at 4 k-points): 22 s on 16 vCPUs (AMD EPYC).", "r²SCAN+rVV10 single point with independent-particle optics (18 atoms, 32 k-points, 189 bands, k·p interpolation between the k-points): 2.3 min on 4 vCPUs (Intel Xeon).", "r²SCAN+rVV10 single point with independent-particle optics (18 atoms, 32 k-points, 1 k-point for the optics, 78 empty bands): 57 s on 4 vCPUs (Intel Xeon).", "Together these used 19 vCPU-minutes."]}}